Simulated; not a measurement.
{"formula": "Rb4LaNp3S8", "space_group": "R-3m", "property": "magnetic ground state among collinear orders", "method": {"name": "r²SCAN+rVV10", "program": "dft", "known_error": "On compounds of Ce, Yb and the actinides in our tests, it told rightly whether a magnet has a net moment or is an antiferromagnet in 29 of 41, and gave moments to 30 of 43 that have no magnetic order."}, "notes": ["The moments are spins alone, and a site's is that within a sphere whose radius is about 0.4 of its atom's shortest bond.", "A label such as S1 counts that element's sites, in the structure's order.", "The values with spin–orbit coupling rest on a further run, with no atom moved and the spins started along c. All the others leave it out. A small change in an actinide's spin doesn't show that the coupling matters little.", "A partly filled 5f shell has several states in r²SCAN, and a calculation can end in one that is up to 0.1 eV per atom above the lowest, with another gap and another ranking of the magnetic orders.", "The moments on neptunium are the spins alone, without the orbital moment, which opposes the spin and is usually as large or larger. The real moments on neptunium, and their order, may be quite different, or they may vanish.", "r²SCAN puts the filled 5f levels of neptunium too high and the empty ones too low, so the real gap may be much wider than r²SCAN's.", "The ground state's two gaps alone don't show whether spin–orbit coupling has inverted the bands.", "With spin–orbit coupling a gap in r²SCAN+rVV10 is usually too narrow, unless the bands are inverted, so it needn't be nearer the real one than the gap without."], "caution": "Some of these results are doubtful; see the notes after them.", "values": {"magnetic_order": "ferromagnetic", "kind_of_order_is_decided_in_this_method": false, "net_moment_μB_per_formula_unit": 12.0, "magnetisation_T": 0.3, "site_moments_μB": {"Np": 3.67, "S1": -0.05}, "with_spin_orbit": {"sizes_of_spin_moments_μB": {"Np": 3.52}, "net_spin_moment_μB_per_formula_unit": 11.63}, "without_it_on_the_same_k_points": {"sizes_of_spin_moments_μB": {"Np": 3.67}, "net_spin_moment_μB_per_formula_unit": 12.0}}, "structure": {"cell": {"a": 8.409, "c": 22.784}, "sites": [["Rb", "3a", 0, 0, 0], ["Rb", "9e", 0.5, 0, 0], ["La", "3b", 0, 0, 0.5], ["Np", "9d", 0.5, 0, 0.5], ["S", "6c", 0, 0, 0.2317], ["S", "18h", 0.1639, 0.8361, 0.1005]], "relaxed_in": "r²SCAN+rVV10", "starting_structure": "a calculated one from the Alexandria database"}, "ground_state": {"method": "r²SCAN+rVV10", "program": "dft", "energy_above_hull_meV_per_atom": 0}, "notes_on_the_results": {"notes": ["By their coarse meshes of k-points, the list's energies can be several meV off.", "The magnetic order is undecided, since the lowest states are too close to rank with confidence. One of them has opposed spins and no net moment, and the values are for another.", "This is the lowest state found from six collinear starts. The list's distances and energies, per Np, are from rougher runs with fewer k-points, on the structure relaxed from parallel spins. With the full k-points, and relaxed only where that promised a gain, the best other state lies 0.1 meV per Np higher. The gap depends on the order: in r²SCAN+rVV10 and on the same k-points, another state, with opposed spins and no net moment, has a gap that is 0.14 eV wider. The list leaves out further states, from +13.4 up."]}}